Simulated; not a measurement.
{"formula": "Tl2CrPu3O12", "space_group": "C2/m", "property": "refractive index and optical absorption", "method": {"name": "r²SCAN by independent particles, moved to HSE06's gap, without excitons, local fields, phonons or spin–orbit coupling", "program": "dft", "known_error": "We have no test on magnets, and in our tests on 54 other crystals with direct gaps over 1.2 eV, it missed the refractive index measured below the gap by 3% on average."}, "notes": ["Spin–orbit coupling, which is left out, splits a partly filled f shell, and may change the gap and this spectrum markedly.", "HSE06 can hold up moments and open a false gap in a compound that is really a metal, as many with one d electron or a mixed valence are.", "The onsets share the error of HSE06's gap. We have no test on such magnets, and in our tests on four magnetic dioxides of actinides HSE06 missed the measured gap by 0.3 eV on average.", "The remaining notes are on the crystal's structure and ground state.", "A partly filled 5f shell has several states in r²SCAN, and a calculation can end in one that is up to 0.1 eV per atom above the lowest, with another gap and another ranking of the magnetic orders. An order of the 5f electrons can distort a crystal far more here than it really does: in our tests it strained a cubic one by 3.5%.", "r²SCAN puts the filled 5f levels of plutonium too high and the empty ones too low, so the real gap may be much wider than r²SCAN's, as it was by 1.5 to 2 eV in our tests of three dioxides.", "r²SCAN can choose the wrong magnetic order, or give one to a crystal that really has none."], "caution": "Some of these results are doubtful; see the notes after them.", "structure": {"cell": {"a": 12.272, "b": 7.77, "c": 7.415, "beta": 120.8}, "sites": [["Tl", "4i", 0.3219, 0, 0.5071], ["Cr", "2a", 0, 0, 0], ["Pu", "2c", 0, 0, 0.5], ["Pu", "4e", 0.25, 0.25, 0], ["O", "4i", 0.0574, 0, 0.2934], ["O", "4i", 0.3233, 0, 0.0769], ["O", "8j", 0.1247, 0.1788, 0.0614], ["O", "8j", 0.1307, 0.1823, 0.6634]], "relaxed_in": "r²SCAN", "starting_structure": "a calculated one from the Alexandria database"}, "values": {"refractive_index_at_long_wavelengths": 2.46, "electronic_permittivity": 6.06, "refractive_index_at_589_nm": 3.08, "refractive_index_at_589_nm_by_polarisation": {"at 57° from c": 2.81, "at 26° from a": 3.1, "along b": 3.31}, "birefringence_at_long_wavelengths": 0.164, "birefringence_at_589_nm": 0.499, "abbe_number": null, "onset_of_direct_absorption_at_1_per_μm_eV": 2.05, "onset_above_band_gap_eV": 0.15, "onset_of_direct_absorption_at_10_per_μm_eV": 2.29, "direct_absorption_at_589_nm_per_μm": 2.3, "efficiency_of_an_ideal_solar_cell_0.5_μm_thick_by_direct_absorption_percent": 20.7}, "ground_state": {"method": "r²SCAN", "program": "dft", "energy_above_hull_meV_per_atom": 188, "magnetic_order": "ferromagnetic"}, "notes_on_the_results": {"notes": ["Every transition is moved up by 1.29 eV, which makes the least direct gap 1.90 eV, as in HSE06. That is also its band gap.", "The transition across r²SCAN's least direct gap, at Γ, is weak: its Kane energy 2|p|²/m is 0.01 eV, as a mean over polarisations. The first transition at that point whose mean Kane energy is 1 eV or more lies 2.62 eV higher.", "Some polarisation reaches 1 per μm at 2.03 eV, and at 2.15 eV all of them do, a spread of 0.12 eV. The first polarisation lies along c and the last at 58° from c, 57° apart.", "Up to 9 eV, the mean ε₂, smoothed by 0.1 eV, has peaks of 5.4 at 2.5 eV, 4.2 at 3.9 eV and 5.6 at 6.7 eV.", "Light of 589 nm lies above the direct gap, so the index there is the real part of a complex one, which we haven't tested and which can change fast with the wavelength. The mean index doesn't rise from 656 nm to 486, where it is 2.81 and 2.66, so it has no Abbe number.", "Sunlight (AM1.5G) offers 16.9 mA/cm² above the band gap of 1.90 eV, of which a film 500 nm thick on a mirror, with no reflection at its front, absorbs 14.1. With only the radiative loss of a perfect absorber with that gap, a film's efficiency would be 20.7%. That is as uncertain as the absorption near the edge.", "The shift exceeds the gap that it corrects, so the strength of the absorption near the edge is uncertain. Where that absorption is strong, the index is uncertain too, even at long wavelengths. In a magnet one shift for all transitions is crude, and those within an ion's own shell, which colour many such crystals, are missing. With Tl and Pu, spin–orbit coupling could lower the edge by anything from almost nothing to about 1.2 eV, and no value from this spectrum is corrected for that. If p, d or f levels of Tl and Pu form a band edge, spin–orbit coupling mixes them, which can brighten a weak or forbidden transition, though not one that parity forbids, and can shrink the spread between polarisations. r²SCAN misplaces the f levels of Pu, so the transitions from or to them are unreliable.", "The remaining notes are on the crystal's structure and ground state.", "The crystal's relaxation moved far from the starting structure.", "The crystal's relaxation began in space group R-3m with 18 atoms in the primitive cell, and didn't keep that symmetry.", "The ground state's moments on plutonium are the spins alone, without the orbital moments that spin–orbit coupling brings. The real moments on plutonium, and their order, may be quite different, or they may vanish."]}, "run_times": {"this_property": ["HSE06 single point with band energies, 2 runs (18 atoms, 3×3×3 k-mesh, bands at 5 k-points, spin-polarised): 3.3 to 4.1 min each on 16 vCPUs (AMD EPYC).", "PBEsol+U single point, 2 runs (18 atoms, 2×2×2 k-mesh, spin-polarised): 20 to 26 s each on 4 vCPUs (Intel Xeon).", "PBEsol+U search for the lowest filling of the orbitals (18 atoms, 2×2×2 k-mesh, spin-polarised, light settings): 1.8 min on 4 vCPUs (Intel Xeon).", "r²SCAN single point with independent-particle optics, 2 runs (18 atoms, 5×5×5 k-mesh, spin-polarised): 41 s (1 k-point for the optics, 66 empty bands) and 5.5 min (103 empty bands, k·p interpolation between the k-points) on 16 vCPUs (AMD EPYC).", "Together these used 3.8 vCPU-hours."]}}